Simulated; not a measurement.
{"formula": "C5H3Ag2N2O5V", "space_group": "P-1", "property": "band gap", "method": {"name": "HSE06, without phonons or spin–orbit coupling, but for the values that name the coupling", "program": "dft", "known_error": "In our tests on 25 oxides of early transition metals to which it gave 2 to 4 eV, HSE06 missed the measured gap, mostly an edge of absorption, by 0.4 eV on average, and was usually too wide."}, "notes": ["Coordinates of k are in the reciprocal axes of the conventional cell."], "values": {"band_gap_eV": 2.93, "gap_type": "direct", "valence_top_at": "zone-boundary point k = (0.5, 0, 0.5)", "conduction_bottom_at": "zone-boundary point k = (0.5, 0, 0.5)", "least_direct_gap_eV": 2.93, "band_gap_with_spin_orbit_eV": 2.9}, "structure": {"cell": {"a": 3.495, "b": 11.867, "c": 18.953, "alpha": 88.36, "beta": 86.56, "gamma": 86.93}, "sites": [["Ag", "2i", 0.1204, 0.3389, 0.002], ["Ag", "2i", 0.1135, 0.7483, 0.6465], ["Ag", "2i", 0.2896, 0.2727, 0.8598], ["Ag", "2i", 0.3176, 0.8585, 0.5143], ["V", "2i", 0.245, 0.9229, 0.0507], ["V", "2i", 0.2767, 0.4347, 0.4452], ["C", "2i", 0.1854, 0.5045, 0.1321], ["C", "2i", 0.2208, 0.007, 0.3675], ["C", "2i", 0.2367, 0.3002, 0.6946], ["C", "2i", 0.3129, 0.2771, 0.6235], ["C", "2i", 0.3284, 0.8072, 0.7996], ["C", "2i", 0.3688, 0.3925, 0.1549], ["C", "2i", 0.4226, 0.8965, 0.3467], ["C", "2i", 0.4533, 0.7917, 0.8676], ["C", "2i", 0.5046, 0.8745, 0.2755], ["C", "2i", 0.4997, 0.378, 0.2227], ["O", "2i", 0.0194, 0.5075, 0.075], ["O", "2i", 0.1026, 0.0691, 0.3183], ["O", "2i", 0.1825, 0.027, 0.4328], ["O", "2i", 0.2023, 0.5844, 0.1735], ["O", "2i", 0.2035, 0.9687, 0.13], ["O", "2i", 0.2343, 0.5578, 0.519], ["O", "2i", 0.2452, 0.0621, 0.9846], ["O", "2i", 0.2901, 0.4972, 0.3687], ["O", "2i", 0.2706, 0.7786, 0.055], ["O", "2i", 0.312, 0.2922, 0.4329], ["N", "2i", 0.3277, 0.224, 0.7449], ["N", "2i", 0.3498, 0.7218, 0.7547], ["N", "2i", 0.3946, 0.3072, 0.1097], ["N", "2i", 0.4846, 0.1797, 0.6028], ["H", "2i", 0.0994, 0.38, 0.7109], ["H", "2i", 0.2059, 0.8878, 0.7814], ["H", "2i", 0.2323, 0.3386, 0.5831], ["H", "2i", 0.434, 0.8612, 0.9036], ["H", "2i", 0.4286, 0.9357, 0.2346], ["H", "2i", 0.4772, 0.4467, 0.2594]], "relaxed_in": "r²SCAN+rVV10", "starting_structure": "a measured one from the Crystallography Open Database"}, "ground_state": {"method": "r²SCAN+rVV10", "program": "dft", "energy_above_hull_meV_per_atom": 246, "band_gap_eV": 1.72, "magnetic_order": "none"}, "notes_on_the_results": {"notes": ["The conduction bands are as low at the zone-boundary point k = (0.5, 0.5, 0.5), to within 0.01 eV.", "The gap with spin–orbit coupling is HSE06's, less the 0.03 eV that the coupling takes from the gap in r²SCAN on this structure."]}, "run_times": {"this_property": ["HSE06 single point with band energies (72 atoms, 12 k-points, bands at 7 k-points): 61 s on 32 vCPUs (AMD EPYC).", "r²SCAN single point, 2 runs (72 atoms): 17 s (12 k-points) and 44 s (56 k-points) on 16 vCPUs (Intel Xeon).", "r²SCAN single point with band energies, 2 runs (72 atoms, 12 k-points): 29 s (bands at 29 k-points) and 32 s (bands at 54 k-points) on 16 vCPUs (Intel Xeon).", "r²SCAN+SOC single point with band energies (72 atoms, 12 k-points, with a search for the band edges over many further k-points): 78 s on 16 vCPUs (Intel Xeon).", "Together these used 86 vCPU-minutes.", "Of these, the runs added for a study of the band edges with spin–orbit coupling (methods run: r²SCAN, r²SCAN+SOC) used 53 vCPU-minutes.", "A calculation may also rest on runs that weren't added for it."]}}